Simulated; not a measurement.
{"formula": "Mg3Ga3Sn", "space_group": "P6_3/m", "property": "plasma frequency and Fermi velocity", "method": {"name": "r²SCAN", "program": "The DFT code and BoltzTraP2 26.3.1", "known_error": "In our tests on 28 metals, its plasma frequencies missed the measured ones by 13% in the median and were mostly too high, most of all in the magnets Fe and FeSn, at 1.7 and 2.6 times the measured."}, "notes": ["BoltzTraP2 interpolated the bands from 4508 irreducible k-points. The sums over the Fermi surface are at 300 K, without spin–orbit coupling. The plasma frequency is Drude's, unscreened. All electrons are taken to have one mean free path λ, which isn't calculated. Correlations that make electrons heavier are left out.", "The remaining notes are on the crystal's structure and ground state.", "r²SCAN puts grey tin, the reference for Sn, about 0.1 eV per atom too far below white tin, the metal (against the real difference in Mehl et al., arXiv:2010.07168). So a metal's formation energy can be about 0.1 eV too high for each Sn atom, as our fit to measured intermetallics also finds, with a wide scatter. That changes its energy above the hull only where elemental Sn is a competing phase."], "values": {"plasma_frequency_eV": 5.68, "rms_fermi_velocity_1e5_m_per_s": 7.7, "resistivity_times_mean_free_path_1e-16_ohm_m2": 12.5, "lowest_plasma_frequency_eV": 5.19, "highest_plasma_frequency_eV": 6.54, "resistivity_times_mean_free_path_along_best_axis_1e-16_ohm_m2": 9.91, "resistivity_times_mean_free_path_along_worst_axis_1e-16_ohm_m2": 14.4}, "structure": {"cell": {"a": 8.276, "c": 4.749}, "sites": [["Mg", "6h", 0.4461, 0.0877, 0.25], ["Ga", "6h", 0.0311, 0.8207, 0.25], ["Sn", "2c", "1/3", "2/3", 0.25]], "relaxed_in": "r²SCAN", "starting_structure": "a calculated one from the Alexandria database"}, "ground_state": {"method": "r²SCAN", "program": "dft", "energy_above_hull_meV_per_atom": 136, "magnetic_order": "none"}, "notes_on_the_results": {"notes": ["The plasma frequency is 5.19 eV in the ab plane and 6.54 along c, with a root mean square of 5.68. On their own k-mesh, these sums have 0.42 states per eV and atom at the Fermi level.", "The resistivity times λ is 14.4 × 10⁻¹⁶ Ω m² in the ab plane and 9.91 along c, with a harmonic mean of 12.5."]}, "run_times": {"this_property": ["r²SCAN single point with band energies, 13 runs (14 atoms, 225 k-points): from 5 s (bands at 48 k-points) to 79 s (bands at 1,640 k-points) on 16 vCPUs (AMD EPYC), summing to 6.2 min.", "BoltzTraP2, band interpolation and Boltzmann transport, 5 runs (14 atoms): from 7 s (10 bands, 48 irreducible k-points) to 29 s (10 bands, 1,640 irreducible k-points) on 4 vCPUs (Intel Xeon), summing to 71 s.", "BoltzTraP2, band interpolation and Boltzmann transport (14 atoms, 10 bands, 4,508 irreducible k-points): 97 s on 32 vCPUs (Intel Xeon).", "Together these used 2.6 vCPU-hours."]}}